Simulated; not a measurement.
{"formula": "CsK2Yb(PO4)2", "space_group": "P-3m1", "property": "electric field gradients and quadrupole couplings", "method": {"name": "r²SCAN", "program": "dft", "known_error": "In our tests on 74 crystals, none a known magnet or with a U, 83 quadrupole couplings lay typically 10% from the measured ones, but small ones can be far off, and in four salts with nearly degenerate d orbitals Fe's Mössbauer splittings were mostly 1.6 to 3 times too large."}, "notes": ["The gradients are for atoms at rest. Vzz is the tensor's principal value of largest size. A coupling is the size of eQVzz/h, for the isotope's tabulated quadrupole moment Q (Stone, IAEA, INDC(NDS)-0833, 2021). A site's number counts its element's sites in the structure's order.", "Spin–orbit coupling is left out, which can move the gradients at and beside Yb. In our tests it moved some heavy elements' by next to nothing, and Bi's in Bi₂Se₃ by over half.", "The gradients are those of the magnetic state, whose order, uneven filling of the orbitals or slight distortion can give a site a gradient or an asymmetry that the structure's symmetry forbids. Where it makes a site's atoms differ, the largest is given. An NQR line leaves out the hyperfine field of that order, which would split it.", "The remaining notes are on the crystal's structure and ground state.", "r²SCAN binds trivalent Yb too weakly, by about 0.6 eV for each Yb atom beyond its usual error, and divalent YbCl₂ by 0.4, in our tests against measurement. It also puts Yb's filled 4f levels too high, which narrows the gap of a compound of divalent Yb or closes it.", "Beside the open 4f shell of trivalent Ce, Eu or Yb, the gap in r²SCAN usually opens at the 4f levels, and was 4 to 8 times too narrow in our tests on five oxides.", "With spin–orbit coupling a gap in r²SCAN is usually too narrow, so it needn't be nearer the real one than the gap without.", "r²SCAN can choose the wrong magnetic order, or give one to a crystal that really has none."], "caution": "The crystal's structure or ground state is in some doubt; see the notes after the results.", "values": {"sites": {"Cs": {"Vzz_1e21_V_per_m2": -0.32, "asymmetry": 0.0, "isotope": "133Cs", "quadrupole_coupling_size_MHz": 0.027, "highest_NQR_line_MHz": 0.006}, "K": {"Vzz_1e21_V_per_m2": 0.041, "asymmetry": 0.0, "Vzz_axis": "along c (towards a neighbouring O)", "isotope": "39K", "quadrupole_coupling_size_MHz": 0.059, "highest_NQR_line_MHz": 0.03}, "Yb": {"Vzz_1e21_V_per_m2": null}, "P": {"Vzz_1e21_V_per_m2": -2.62, "asymmetry": 0.0}, "O1": {"Vzz_1e21_V_per_m2": 7.6, "asymmetry": 0.0, "isotope": "17O", "quadrupole_coupling_size_MHz": 4.7, "highest_NQR_line_MHz": 1.41}, "O2": {"Vzz_1e21_V_per_m2": 8.65, "asymmetry": 0.03, "isotope": "17O", "quadrupole_coupling_size_MHz": 5.35, "highest_NQR_line_MHz": 1.61}}}, "structure": {"cell": {"a": 5.64, "c": 7.903}, "sites": [["Cs", "1a", 0, 0, 0], ["K", "2d", "1/3", "2/3", 0.2579], ["Yb", "1b", 0, 0, 0.5], ["P", "2d", "1/3", "2/3", 0.7296], ["O", "2d", "1/3", "2/3", 0.9209], ["O", "6i", 0.1845, 0.8155, 0.6607]], "relaxed_in": "r²SCAN", "starting_structure": "a measured one from the Crystallography Open Database"}, "ground_state": {"method": "r²SCAN", "program": "dft", "energy_above_hull_meV_per_atom": 0, "magnetic_order": "ferromagnetic", "kind_of_order_is_decided_in_this_method": false}, "notes_on_the_results": {"notes": ["In 10²¹ V/m², Vzz comes out as +1.45 (asymmetry 0.00) at Yb. That isn't given as a value, since the f shell may be partly filled, and this calculation can't be relied on for which of its orbitals are filled.", "The remaining notes are on the crystal's structure and ground state.", "The magnetic order is undecided, since the lowest states are too close to rank with confidence.", "The gap depends on the order: in r²SCAN and on the same k-points, another state, with opposed spins and no net moment, has a gap that is 0.07 eV wider."]}, "run_times": {"this_property": ["r²SCAN single point with electric field gradients (14 atoms, 240 k-points, spin-polarised): 17 s on 16 vCPUs (AMD EPYC)."]}}